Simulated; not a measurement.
{"formula": "Sc3Zn4Ga2", "space_group": "C2/m", "property": "Bader charges", "method": {"name": "r²SCAN, with Bader's analysis of the density", "program": "our DFT code", "known_error": "In our tests on over 100 crystals, our DFT code's and VASP's mean charges of an element differed by 0.01 e in the median, and by about 0.3 e at most, in perchlorates, where our DFT code's match a calculation with all the electrons."}, "notes": ["Sites are numbered by element in the order of the structure's list, and are given only where an element's atoms differ by 0.05 e or more.", "A Bader charge is not an oxidation state: in a salt it's usually smaller, and in an alloy it also counts how the atoms share the space.", "Our own script averages the atoms' charges, and gives any maximum of the density on a bond between two like atoms of a non-metal or metalloid to those atoms.", "Electrons between the atoms, as in an electride, count as an atom's unless the density has a maximum there."], "caution": "The crystal's structure or ground state is in some doubt; see the notes after the results.", "structure": {"cell": {"a": 9.845, "b": 4.294, "c": 8.126, "beta": 115.61}, "sites": [["Sc", "2a", 0, 0, 0], ["Sc", "4i", 0.3334, 0, 0.3306], ["Zn", "4i", 0.0653, 0, 0.4006], ["Zn", "4i", 0.2868, 0, 0.9566], ["Ga", "4i", 0.3903, 0, 0.725]], "relaxed_in": "r²SCAN", "starting_structure": "a calculated one from the Alexandria database"}, "values": {"mean_charges_e": {"Sc": 1.48, "Zn": -0.65, "Ga": -0.93}, "charges_of_unlike_sites_e": {"Zn1": -0.61, "Zn2": -0.68}, "mean_basin_volumes_Å3": {"Sc": 12.0, "Zn": 18.9, "Ga": 21.6}}, "ground_state": {"method": "r²SCAN", "program": "our DFT code", "energy_above_hull_meV_per_atom": 20, "magnetic_order": "ferromagnetic"}, "notes_on_the_results": {"notes": ["The remaining notes are on the crystal's structure and ground state.", "DFT often gives a metal weak moments that the real one lacks, so this one's may not be real."]}, "run_times": {"this_property": ["Our DFT code, r²SCAN single point with Bader charges (9 atoms, 576 k-points, spin-polarised): 47 s on 16 vCPUs (AMD EPYC)."]}}